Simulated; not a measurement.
{"what": "The least recoil energy that knocks SiF₃ off a surface, as in sputtering and in the ion step of plasma atomic layer etching", "surface": "bare Si(100), with buckled dimers (p(2×2)), then modified (added F: 20 in the cell, or 16.9 per nm²)", "kick": "It's given to the group SiF₃, led by its Si, along the outward normal. All its atoms get the same velocity, whereas a real collision usually hits one. Of a recoil of the Si alone, only 33% would be the motion of the group as a whole, so its threshold could be quite different.", "series": "Other records change the material, its ending, the modifier, its coverage, the kicked atoms or the angle.", "method": "Born–Oppenheimer molecular dynamics in plane-wave PAW DFT, with r²SCAN in VASP, a cutoff of 400 eV and no dipole correction. It has a shifted 2×2 mesh, Gaussian smearing of 0.08 eV, whose free energy it follows, and the PAW files F, H and Si.", "search": "The kicked atoms are given one common velocity, and the rest start still, at 0 K. Velocity Verlet moves them on VASP's forces, with no thermostat and a time step that keeps each move under about 0.1 Å. As bonds stretch, the electrons are solved again from spin-polarised starts, and a lower state is taken. A trial near the threshold then goes back to about where that state became the lower. The energy that it still gains is added to the outward motion of the kicked atoms and their ligands. A trial ends once the leading atom has turned back, or has come clear, with whatever it carries, by 2.5 Å more than the covalent radii's sum and at least 4 Å, or by 0.8 Å less once it's over the whole slab and pulled by under 0.2 eV/Å. One that does neither in 1.6 ps or 700 steps, or that nears the slab's next image, counts as not leaving. One that is clear counts as leaving if it has energy to spare. That is its kinetic energy along the normal, less the binding that remains and the numerical drift of the total energy, of which a hot molecule, or one with atoms that weren't kicked, is charged only its rise's share. The binding comes from the slab and the fragment calculated apart, each neutral and as it stands. Kicks are tried until one that takes it off and one that doesn't lie within 6%. That assumes that a stronger kick never does less, which can fail where the atom runs into others or can take them with it. Where that seemed likely, a weaker kick was tried too.", "limits": "This is one site and one direction, and counts only the first flight. What leaves is taken to be neutral, and the electrons stay in their lowest state that was found. Their total spin is free to change, which a real flight may be too quick for, and would then cost more. There are no vibrations, which would spread the threshold, and no spin–orbit coupling, which would lower it for a heavy open-shell atom. It isn't the ion energy at which sputtering begins, since an ion passes on only part of its energy, and that has to be turned outwards.", "check_against_measurements": "Three thresholds in r²SCAN were checked against electron-beam damage. A threshold's largest part is the energy to free an atom, which was checked by 24 elements' cohesive energies, without zero-point or spin–orbit terms. In r²SCAN those are a mean of 0.36 eV (6%) off, and the differences between elements 0.51 eV (25%), of which 94% have the right sign. The three thresholds meet the marks that were set beforehand, but those differences miss theirs, of 20%, so a comparison between elemental solids is rough. Si's own cohesive energy is 4.67 eV, 0.2% over its sublimation enthalpy at 298 K (CODATA, 1989). Its bonds to other elements weren't checked.", "slab": "F₂₀H₁₆Si₅₆, over 118 Å². The slab was cut from the bulk crystal, with 7 atomic layers and an H-capped back. The lowest 2 layers and their H are held. Of the surface before its modification: The p(2×2) buckling stands in for the real face's closely related c(4×2). The modified layer is the lowest, in r²SCAN+rVV10 in our DFT code, of those that learned potentials proposed after 14,269 trial structures. A plasma leaves a layer that is less ordered, and often thicker. Its lattice is r²SCAN+rVV10's, from our DFT code. Its free atoms were relaxed in r²SCAN in VASP, to a largest force of 0.02 eV/Å.", "threshold_in_r²SCAN": {"eV": 3.98, "between_eV": [3.965, 4.183], "found": "where the spare energy vanishes, by interpolation", "the_Si_leaves_just_above_it_as": "SiF₃", "ratio_to_the_frozen_removal_energy": 1.35}, "the_kicked_atoms": {"about": "In r²SCAN, before the kick. Bonds are judged by distance, up to 1.25 times the covalent radii's sum, but none is counted between a compound's cations, and only one for an H on a non-metal. Bader's charges scatter by about 0.1 e between like atoms, and divide a bond between the host's own atoms unreliably.", "kicked_mass_Da": 85.1, "depth_of_the_Si_under_the_highest_atom_Å": 0.67, "bonds_to_the_rest_Å": {"Si–Si": [2.37]}, "bonds_within_the_group_Å": {"Si–F": [1.58, 1.58, 1.59]}, "Bader_charges_e": {"the_kicked_Si": 2.33, "the_whole_group": -0.16, "mean_of_the_atoms_that_hold_it": {"Si": 0.25}}, "the_slab's_gap_on_these_k_points_eV": 1.84}, "frozen_removal_energy": {"about": "The energy to take the kicked atoms far away with every atom frozen, theirs and the slab's, as single points on the r²SCAN structure. The slab and the free atoms are each neutral, and each the lowest that a few starting spins led to. The other methods start from r²SCAN's electronic states, and only rVV10 has long-range dispersion. Nothing relaxes, so it's more than a desorption energy.", "eV": {"r²SCAN": 2.94, "r²SCAN+rVV10": 3.26, "PBEsol": 2.88, "RPBE": 2.02, "HSE06": 2.7}, "the_methods": "agree that it costs energy", "spread_eV": 1.24, "spread_%_of_r²SCAN's": 42.1, "moments_in_r²SCAN_μB": {"free SiF₃": 1, "the slab that is left": 1.0}}, "trials_in_r²SCAN": [{"kick_eV": 3.965, "outcome": "SiF₃ comes clear, but would fall back", "after_fs": 145, "steps_calculated": 54, "highest_rise_of_the_group's_centre_Å": 2.28, "kinetic_energy_along_the_normal_eV": 0.23, "binding_that_remains_eV": 0.12, "spare_eV": -0.01, "gained_by_changes_of_spin_state_eV": 0.02, "drift_of_the_total_energy_%_of_the_kick": 2.9}, {"kick_eV": 4.183, "outcome": "SiF₃ leaves", "after_fs": 128, "steps_calculated": 47, "highest_rise_of_the_group's_centre_Å": 2.32, "kinetic_energy_along_the_normal_eV": 0.45, "binding_that_remains_eV": 0.13, "spare_eV": 0.19, "gained_by_changes_of_spin_state_eV": 0.03, "drift_of_the_total_energy_%_of_the_kick": 2.9}, {"kick_eV": 4.413, "outcome": "SiF₃ leaves", "after_fs": 124, "steps_calculated": 44, "highest_rise_of_the_group's_centre_Å": 2.43, "kinetic_energy_along_the_normal_eV": 0.67, "binding_that_remains_eV": 0.11, "spare_eV": 0.45, "gained_by_changes_of_spin_state_eV": 0.02, "drift_of_the_total_energy_%_of_the_kick": 2.6}], "the_slowest_flight_that_left": {"about": "In r²SCAN, after the kick of 4.183 eV. The rise, the kinetic energy and the pull are along the normal, for the centre of mass of the kicked atoms with any ligands that hung on them, less any that have broken away. Their moment is that within the PAW spheres, which hold only part of it.", "columns": ["fs", "rise_Å", "kinetic_energy_eV", "the_cell's_potential_energy_eV", "pull_back_eV_per_Å", "moment_μB"], "rows": [[16.99, 0.5, 3.44, 0.69, 2.16, 0.0], [39.57, 1.07, 2.16, 1.78, 2.19, 0.0], [62.45, 1.51, 1.23, 2.68, 1.93, 0.0], [98.41, 2.0, 0.58, 3.41, 0.66, 0.36]], "hardest_pull_eV_per_Å": 2.34, "at_a_rise_of_Å": 0.84, "as_SiF₃_comes_clear": {"angle_from_the_normal_deg": 8, "kinetic_energy_of_its_sideways_motion_eV": 0.01, "kinetic_energy_of_its_rotation_and_vibration_eV": 0.02, "kinetic_energy_of_the_slab_eV": 0.61, "largest_move_of_an_atom_of_the_slab_Å": 0.48}}, "tests_of_the_method": {"The frozen removal energy in r²SCAN on a Γ-centred 3×3 mesh": {"eV": 2.94, "difference_eV": 0.0, "difference_%": 0.1}}, "structure": {"about": "In Å, with atoms counted from 0.", "cell": [[10.872, 0.0, 0.0], [0.0, 10.872, 0.0], [0.0, 0.0, 24.7]], "symbols": ["Si", "Si", "Si", "Si", "Si", "Si", "Si", "Si", "Si", "Si", "Si", "Si", "Si", "Si", "Si", "Si", "H", "H", "H", "H", "H", "H", "H", "H", "H", "H", "H", "H", "H", "H", "H", "H", "Si", "Si", "Si", "Si", "Si", "Si", "Si", "Si", "Si", "Si", "Si", "F", "Si", "Si", "Si", "Si", "Si", "Si", "Si", "Si", "Si", "Si", "Si", "Si", "F", "F", "Si", "Si", "Si", "Si", "Si", "F", "F", "Si", "Si", "Si", "Si", "Si", "Si", "F", "F", "F", "F", "Si", "F", "F", "F", "Si", "Si", "Si", "F", "F", "F", "F", "Si", "Si", "F", "F", "F", "F"], "positions": [[5.436, 5.436, 2.928], [8.154, 8.154, 2.928], [5.436, 0.0, 2.928], [8.154, 2.718, 2.928], [0.0, 5.436, 2.928], [2.718, 8.154, 2.928], [0.0, 0.0, 2.928], [2.718, 2.718, 2.928], [9.513, 6.795, 4.287], [1.359, 9.513, 4.287], [9.513, 1.359, 4.287], [1.359, 4.077, 4.287], [4.077, 6.795, 4.287], [6.795, 9.513, 4.287], [4.077, 1.359, 4.287], [6.795, 4.077, 4.287], [4.622, 4.638, 2.007], [6.25, 6.233, 2.007], [7.356, 7.339, 2.007], [8.951, 8.968, 2.007], [4.644, 10.056, 2.0], [6.227, 0.815, 2.0], [7.338, 1.927, 2.0], [8.969, 3.509, 2.0], [0.791, 6.251, 2.0], [10.08, 4.62, 2.0], [3.533, 8.945, 2.0], [1.903, 7.362, 2.0], [0.814, 0.798, 2.007], [10.057, 10.074, 2.007], [1.92, 1.904, 2.007], [3.515, 3.532, 2.007], [8.146, 5.428, 5.71], [0.014, 8.151, 5.584], [8.163, -0.006, 5.629], [10.864, 2.72, 5.654], [1.35, 6.816, 6.936], [1.31, 1.379, 7.065], [4.117, 4.052, 6.932], [0.018, 5.511, 8.344], [-0.084, -0.02, 8.394], [2.714, 2.805, 8.317], [6.756, 4.067, 9.7], [0.477, 4.027, 12.7], [13.582, -0.007, 5.71], [5.45, 2.715, 5.584], [13.599, -5.441, 5.629], [16.3, -2.716, 5.654], [6.786, 1.381, 6.936], [9.531, 4.039, 7.078], [6.746, -4.057, 7.065], [9.553, -1.384, 6.932], [8.118, 2.647, 8.398], [5.352, -5.457, 8.395], [8.149, -2.631, 8.318], [12.706, 4.615, 9.555], [8.925, 2.329, 12.71], [9.596, -6.815, 10.798], [4.095, 9.475, 7.078], [2.682, 8.083, 8.397], [3.559, 6.271, 9.696], [7.269, 10.051, 9.556], [3.872, 6.38, 12.041], [2.92, 5.295, 12.711], [5.317, 5.985, 12.552], [5.454, 0.075, 8.344], [8.994, 0.835, 9.697], [9.482, -3.991, 9.679], [12.191, -1.368, 9.698], [6.747, -1.969, 11.493], [8.429, -5.694, 10.871], [8.355, -0.139, 12.713], [8.176, -5.444, 12.413], [7.986, -2.732, 12.119], [5.948, -3.197, 10.809], [1.312, 3.466, 11.492], [5.022, 3.288, 12.345], [2.551, 2.703, 12.117], [0.512, 2.239, 10.807], [4.046, 1.444, 9.679], [2.993, -0.258, 10.869], [5.558, 2.587, 11.029], [6.542, 1.427, 11.565], [3.499, 7.761, 12.712], [4.159, -1.38, 10.798], [2.738, -0.01, 12.411], [9.304, 0.948, 12.041], [10.994, -2.847, 11.028], [11.98, -4.005, 11.565], [10.458, -2.145, 12.344], [10.75, 0.558, 12.555], [5.911, -1.408, 12.701]], "held_atoms": [0, 1, 2, 3, 4, 5, 6, 7, 8, 9, 10, 11, 12, 13, 14, 15, 16, 17, 18, 19, 20, 21, 22, 23, 24, 25, 26, 27, 28, 29, 30, 31], "kicked_atoms": [62, 63, 64, 83], "direction_of_the_kick": [0, 0, 1], "moves_of_over_0.2_Å_by_the_end_of_the_trial_at_4.183_eV": {"Si 53": [-0.02, 0.07, 0.21], "Si 59": [0.1, -0.07, 0.2], "Si 60": [0.0, 0.0, 0.23], "Si 62": [-0.1, -0.01, 2.33], "F 63": [-0.05, -0.03, 2.32], "F 64": [-0.1, 0.14, 2.42], "F 74": [0.01, -0.24, 0.42], "F 76": [0.05, 0.23, -0.06], "F 83": [-0.24, 0.02, 2.18], "F 84": [-0.08, -0.07, 0.25], "F 88": [0.03, 0.08, 0.22]}}, "run_times": ["r²SCAN relaxation in VASP (92 atoms): 749 s on 32 vCPUs (AMD EPYC).", "single point in VASP (r²SCAN), 7 runs (88 to 92 atoms): 66 to 535 s each on 32 vCPUs (AMD EPYC, Intel Xeon).", "single points of a free atom or molecule in VASP, in several spin states (r²SCAN), 4 runs (4 atoms): 43 to 108 s each on 16 vCPUs (AMD EPYC, Intel Xeon).", "a leg of a r²SCAN trajectory in VASP, 6 runs (92 atoms): 1,906 to 4,573 s each on 32 vCPUs (AMD EPYC, Intel Xeon).", "single points in VASP (r²SCAN, r²SCAN+rVV10, PBEsol, RPBE), 2 runs (88 to 92 atoms): 206 to 300 s each on 32 vCPUs (AMD EPYC, Intel Xeon).", "single points of a free atom or molecule in VASP, in several spin states (r²SCAN, r²SCAN+rVV10, PBEsol, RPBE) (4 atoms): 87 s on 16 vCPUs (AMD EPYC).", "r²SCAN single point in VASP, with Bader's charges by critic2 (92 atoms): 118 s on 32 vCPUs (AMD EPYC).", "single points in VASP (r²SCAN, HSE06), 2 runs (88 to 92 atoms): 1,417 to 2,125 s each on 32 vCPUs (AMD EPYC).", "single points of a free atom or molecule in VASP, in several spin states (r²SCAN, HSE06) (4 atoms): 61 s on 16 vCPUs (Intel Xeon)."]}